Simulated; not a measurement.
{"formula": "Ca11Al14O32", "space_group": "C2", "property": "elastic stiffness", "method": {"name": "r²SCAN, from the stresses under strains of about 1% with the atoms relaxed, at 0 K", "program": "dft", "known_error": "In our tests of r²SCAN on semiconductors and insulators without moments, the bulk modulus was typically 6% from the measured one (167 crystals), and the shear modulus 4%, mostly too high (57)."}, "notes": ["The constants are the independent ones, in Voigt's notation, with x along a and y in the plane of a and b.", "The first three moduli are a polycrystal's, as Hill's means of Reuss's and Voigt's bounds, and they give the sound speeds and the Debye temperature. The hydrostatic bulk modulus is a single crystal's, in the limit of zero pressure. The minimum conductivity is Cahill's estimate of what vibrations alone would carry in the same solid fully disordered, at high temperature, and isn't the crystal's.", "An elastically stable crystal can still have unstable vibrations.", "The remaining notes are on the crystal's structure and ground state.", "The gap in r²SCAN is typically 20 to 30% too narrow, by our tests."], "values": {"bulk_modulus_GPa": 97.8, "shear_modulus_GPa": 51.0, "young_modulus_GPa": 130, "poisson_ratio": 0.28, "elastically_stable": true, "elastic_constants_GPa": {"C11": 161, "C12": 64.3, "C13": 68.1, "C22": 172, "C23": 58.6, "C33": 165, "C44": 49.1, "C55": 54.7, "C66": 49.6, "C15": 2.8, "C25": -0.7, "C35": 0.3, "C46": 2.1}, "density_g_per_cm3": 2.56, "hydrostatic_bulk_modulus_GPa": 97.8, "bulk_modulus_bounds_GPa": [97.8, 97.8], "shear_modulus_bounds_GPa": [50.9, 51.2], "universal_anisotropy_index": 0.03, "bulk_over_shear_modulus": 1.92, "young_moduli_along_x_y_z_GPa": [122, 139, 130], "linear_compressibilities_along_x_y_z_per_TPa": [3.41, 3.36, 3.46], "longitudinal_sound_speed_km_per_s": 8.05, "transverse_sound_speed_km_per_s": 4.47, "mean_sound_speed_km_per_s": 4.97, "debye_temperature_K": 599, "minimum_lattice_thermal_conductivity_W_per_m_K": 1.5}, "structure": {"cell": {"a": 16.972, "b": 11.986, "c": 11.945, "beta": 134.74}, "sites": [["Ca", "2a", 0, 0, 0], ["Ca", "2a", 0, 0.4742, 0], ["Ca", "2b", 0, 0.7275, 0.5], ["Ca", "4c", 0.1124, 0.8637, 0.8609], ["Ca", "4c", 0.1338, 0.3558, 0.3882], ["Ca", "4c", 0.2477, 0.1111, 0.6321], ["Ca", "4c", 0.2499, 0.6098, 0.8871], ["Al", "2a", 0, 0.7359, 0], ["Al", "2b", 0, 0.9886, 0.5], ["Al", "4c", 0.017, 0.5936, 0.2498], ["Al", "4c", 0.0176, 0.1269, 0.2868], ["Al", "4c", 0.1255, 0.3592, 0.8735], ["Al", "4c", 0.2263, 0.8772, 0.2124], ["Al", "4c", 0.2325, 0.8434, 0.7496], ["Al", "4c", 0.2492, 0.6098, 0.6251], ["O", "4c", 0.0325, 0.2602, 0.7382], ["O", "4c", 0.0434, 0.4652, 0.8492], ["O", "4c", 0.0556, 0.6449, 0.1548], ["O", "4c", 0.0622, 0.0582, 0.4525], ["O", "4c", 0.0644, 0.6787, 0.748], ["O", "4c", 0.0683, 0.0458, 0.8844], ["O", "4c", 0.0948, 0.8274, 0.034], ["O", "4c", 0.1008, 0.8968, 0.6555], ["O", "4c", 0.1475, 0.5534, 0.436], ["O", "4c", 0.1497, 0.1633, 0.3613], ["O", "4c", 0.1805, 0.4235, 0.2456], ["O", "4c", 0.1918, 0.0145, 0.2232], ["O", "4c", 0.1926, 0.7106, 0.6571], ["O", "4c", 0.2148, 0.4128, 0.8607], ["O", "4c", 0.2174, 0.3052, 0.0659], ["O", "4c", 0.2189, 0.2957, 0.6302]], "relaxed_in": "r²SCAN", "starting_structure": "a calculated one from the Materials Project"}, "ground_state": {"method": "r²SCAN", "program": "dft", "energy_above_hull_meV_per_atom": 14, "magnetic_order": "none"}, "run_times": {"this_property": ["r²SCAN relaxation in a fixed cell for the elastic constants, 4 runs (57 atoms, 3×3×3 k-mesh, 4 steps): 60 to 77 s each on 16 vCPUs, summing to 4.4 min.", "r²SCAN relaxation in a fixed cell for the elastic constants, 5 runs (57 atoms, 3×3×3 k-mesh): from 5 s (3 steps) to 6 s (5 steps) on one H100 GPU, summing to 26 s.", "Together these used 70 vCPU-minutes and 26 s of an H100."]}}